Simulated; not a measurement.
{"formula": "Y2NbIr4Si3", "space_group": "P-4m2", "property": "plasma frequency and Fermi velocity", "method": {"name": "r²SCAN", "program": "The DFT code and BoltzTraP2 26.3.1", "known_error": "In our tests on 28 metals, its plasma frequencies missed the measured ones by 13% in the median and were mostly too high, most of all in the magnets Fe and FeSn, at 1.7 and 2.6 times the measured."}, "notes": ["BoltzTraP2 interpolated the bands from 126 irreducible k-points. The sums over the Fermi surface are at 300 K, without spin–orbit coupling. The plasma frequency is Drude's, unscreened. All electrons are taken to have one mean free path λ, which isn't calculated. Correlations that make electrons heavier are left out."], "values": {"plasma_frequency_eV": 2.4, "rms_fermi_velocity_1e5_m_per_s": 2.65, "resistivity_times_mean_free_path_1e-16_ohm_m2": 25.7, "lowest_plasma_frequency_eV": 1.65, "highest_plasma_frequency_eV": 2.7, "resistivity_times_mean_free_path_along_best_axis_1e-16_ohm_m2": 20.9, "resistivity_times_mean_free_path_along_worst_axis_1e-16_ohm_m2": 46.8}, "structure": {"cell": {"a": 4.085, "c": 10.374}, "sites": [["Y", "2g", 0, 0.5, 0.2633], ["Nb", "1a", 0, 0, 0], ["Ir", "1c", 0.5, 0.5, 0.5], ["Ir", "1d", 0, 0, 0.5], ["Ir", "2g", 0, 0.5, 0.8557], ["Si", "1b", 0.5, 0.5, 0], ["Si", "2g", 0, 0.5, 0.6254]], "relaxed_in": "r²SCAN", "starting_structure": "a calculated one from the Alexandria database"}, "ground_state": {"method": "r²SCAN", "program": "dft", "energy_above_hull_meV_per_atom": 7, "magnetic_order": "none"}, "notes_on_the_results": {"notes": ["The plasma frequency is 2.70 eV in the ab plane and 1.65 along c, with a root mean square of 2.40. On their own k-mesh, these sums have 0.54 states per eV and atom at the Fermi level.", "The resistivity times λ is 20.9 × 10⁻¹⁶ Ω m² in the ab plane and 46.8 along c, with a harmonic mean of 25.7."]}, "run_times": {"this_property": ["r²SCAN single point with band energies (10 atoms, 256 k-points, bands at 50 k-points): 12 s on 4 vCPUs (AMD EPYC).", "r²SCAN single point with band energies, 2 runs (10 atoms, 256 k-points): 11 s (bands at 126 k-points) and 24 s (bands at 320 k-points) on 16 vCPUs (AMD EPYC).", "BoltzTraP2, band interpolation and Boltzmann transport, 2 runs (10 atoms, 6 bands): 3 s (50 irreducible k-points) and 3 s (126 irreducible k-points) on 4 vCPUs (Intel Xeon).", "Together these used 11 vCPU-minutes."]}}